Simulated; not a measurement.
{"step": "CH3N* → CH3* + N*", "face": "ε-TaN(10-11)", "about": "Part of a network of reactions for the thermal atomic layer deposition of TaN on itself. The slab was cut from the crystal at rev-vdW-DF2's lattice (a = 5.210, c = 2.913 Å), and is 9.2 Å thick, with its lowest 58% of atoms held and N outermost. In rev-vdW-DF2 it had the lowest surface energy of 12 endings with the film's own formula, of 4 low-index faces that aren't polar, each in its smallest cell. In rev-vdW-DF2's tests of this slab with Cl, CO and an adatom, a finer k-mesh than the energies' moved an energy of adsorption by up to 0.02 eV (0.7%), a wider cell (where the site was the same) by 0.006 eV (0.3%), and more held layers by 0.03 eV (1.1%), where the percentages are of those energies' mean size. Vibrations are taken on a rigid slab, so by the reduced mass the stretch of a bond to one of its N, other than H's, can be a quarter or more too low. The film is taken to be this form of the crystal, though it may grow in another, or be amorphous.", "method": "Plane-wave PAW DFT in our DFT code. rev-vdW-DF2 made the structures and vibrations, from starts that learned potentials proposed, and r²SCAN+rVV10, optB88-vdW and RPBE are single points on those structures. optB88-vdW is close kin to rev-vdW-DF2, so their agreement shows little, and RPBE has no dispersion, so it binds large fragments too weakly. A star marks what is adsorbed. Each fragment is alone in its cell on a clean face, where a film that grows is crowded and rough. Energies are electronic, with no zero-point energy unless they say so. The slab is Ta48N48, with its lowest 56 atoms held, in a cell of 1.12 nm² by 25 Å, with a dipole correction. Its k-mesh is 2×2 shifted for structures and 3×3 shifted for energies, which are extrapolated from a Gaussian smearing of 0.2 eV. Each energy had a search for lower electronic states. rev-vdW-DF2's also tested for a magnet, and the other methods have spin only where it found one. Wavenumbers are with the slab held still, so by the reduced mass the stretch of a bond to one of its atoms is too low, by up to about half where that atom is much the lighter. Reactants and products are each at their lowest found, and apart, from runs that aren't among those timed here. Atoms count as bonded within 1.22 times the sum of their covalent radii plus 0.1 Å, and hollows of different stacking aren't told apart.", "search": "The learned potential PET-MAD began 18 scans and 40 guesses with the bonds half made, and refined the lowest, which it also tried at 24 other places. Another learned potential climbed from 32 copies of the lowest tops. DFT tried 2 of the lowest paths, and a lower one may exist. Moves between sites and conformers are taken to be faster than the step. One calculator jumped between all these structures, which is the likely cause of any warning on its trajectory's energy.", "known_errors": ["Against 15 barriers of small molecules on Ru, Rh, Ir and NiAl, derived from measurements (three are those of functionals that match molecular beams, one of them RPBE), the mean absolute error was 0.41 eV (46% of the mean size) in rev-vdW-DF2, 0.50 (55%) in r²SCAN+rVV10, 0.35 (39%) in optB88-vdW and 0.16 (18%) in RPBE. On average rev-vdW-DF2 put the 7 from the gas 0.56 eV (77%) too low, the 5 splittings on the surface 0.29 eV (31%) too low and the 3 recombinations 0.28 eV (22%) too high. In rev-vdW-DF2, 29 differences between them of over 0.2 eV (0.87 on average) were 58% off, and 86% had the right sign. So rev-vdW-DF2 missed our pass mark (0.2 eV and 25%, with differences under 50% off and 85% right in sign). RPBE met it. Trends between faces are barely tested. No measured case had a halogen, a precursor or a large ligand, or was on Mo or a silicide.", "A random 162 steps were searched again on PET-MAD alone, about three times as hard and from another seed. In rev-vdW-DF2 its top was over 0.1 eV lower (about 14% of a typical barrier) in 24, and that much higher in 11. Only 10 of the lower ones were converged saddles that lead to the products, and those were at most 0.5 eV lower.", "As a test of the program alone, VASP made r²SCAN+rVV10 single points on the same structures for 1099 steps of smaller fragments without spin. Its barriers differed from our DFT code's by a mean 0.004 eV (0.6% of their mean size), and by at most 0.03."], "outcome": "The top is a saddle that was converged on DFT's forces, with a negative curvature along its mode. DFT relaxations from its two sides gave the structures before and after it. Those could stop at 0.05 eV/Å, so either may be a shelf and no true minimum.", "top_above_the_reactants_eV": {"rev-vdW-DF2": 1.53, "r²SCAN+rVV10": 1.61, "optB88-vdW": 1.51, "RPBE": 1.5, "range": "0.11 eV, 7% of their mean size (0.10 eV without RPBE)"}, "reaction_energy_eV": {"rev-vdW-DF2": -0.21, "r²SCAN+rVV10": -0.34, "optB88-vdW": -0.31, "RPBE": -0.34, "range": "0.13 eV, 43% of their mean size (0.13 eV without RPBE)", "signs": "agree"}, "rates": {"about": "By transition-state theory, at kT/h over the highest in free energy of the top and the two sides, with no tunnelling, diffusion or count of equivalent paths. Where two fragments meet, a constant is per site, and is to be multiplied by both coverages. The adsorbate's atoms vibrate harmonically on a rigid slab, with imaginary modes and those under 50 cm⁻¹ raised to that, which understates the entropy of what is loosely bound.", "°C": [200, 300, 400], "forward": {"rev-vdW-DF2_zero_point_change_to_the_top_eV": -0.12, "rev-vdW-DF2_prefactor_over_the_top_at_300_°C_per_s": "6.7e+12", "log10_rate_constant_per_s": {"rev-vdW-DF2": [-2.3, 0.4, 2.3], "r²SCAN+rVV10": [-3.2, -0.3, 1.7], "optB88-vdW": [-2.1, 0.6, 2.5], "RPBE": [-2.0, 0.7, 2.5], "range": [1.2, 1.0, 0.8], "range_without_RPBE": [1.1, 0.9, 0.8]}}, "backward": {"rev-vdW-DF2_zero_point_change_to_the_top_eV": 0.01, "rev-vdW-DF2_prefactor_over_the_top_at_300_°C_per_s": "3.2e+12", "log10_rate_constant_per_s": {"rev-vdW-DF2": [-6.1, -2.9, -0.6], "r²SCAN+rVV10": [-8.4, -4.7, -2.2], "optB88-vdW": [-7.0, -3.6, -1.2], "RPBE": [-7.2, -3.8, -1.4], "range": [2.3, 1.8, 1.6], "range_without_RPBE": [2.3, 1.8, 1.6]}}}, "in_rev-vdW-DF2": {"apart": {"CH3N*": "N to 2 Ta", "CH3*": "C to 1 Ta", "N*": "N to 3 Ta"}, "along_the_path": {"before": {"eV_against_the_top_on_the_structures_mesh": -1.51, "parting_C1–N5_Å": 1.47, "bonded": "N to 3 Ta"}, "top": {"eV_against_the_top_on_the_structures_mesh": 0.0, "parting_C1–N5_Å": 2.02, "bonded": "C to 1 Ta; N to 3 Ta"}, "after": {"eV_against_the_top_on_the_structures_mesh": -1.05, "parting_C1–N5_Å": 2.85, "bonded": "C to 1 Ta; N to 3 Ta"}}, "at_the_top": {"bonds_to_the_slab_Å": {"C1–Ta(s)": [2.33], "N5–Ta(s)": [2.06, 2.15, 2.41]}, "own_bonds_Å": {"C1–H2": 1.13, "C1–H3": 1.09, "C1–H4": 1.09}, "bader_charge_e": -1.27, "bader_charges_e": {"C1": -0.2, "H2": 0.01, "H3": 0.06, "H4": 0.05, "N5": -1.19}, "work_function_eV": {"clean": 4.28, "with_it": 4.25}, "d_band_centre_of_the_bonded_atoms_when_clean_eV": 0.94, "largest_move_of_a_slab_atom_Å": 0.2, "wavenumbers_cm-1": "580i 93 194 224 335 361 518 675 767 1121 1320 1387 2674 3052 3138", "structure_Å": "C1 0.00 0.00 1.79; H2 0.00 1.12 1.68; H3 -0.99 -0.32 2.13; H4 0.82 -0.30 2.44; N5 0.16 -1.48 0.43; Ta(s) 0.47 0.36 -0.46; Ta(s) 1.79 -2.18 -1.20; Ta(s) -1.51 -2.13 -0.77"}}, "run_times": ["a search for a fragment's poses with the learned potential PET-MAD (101 atoms): 201 s on 16 vCPUs (AMD EPYC).", "a search for a step's saddles with the learned potential PET-MAD (101 atoms): 1,981 s on 16 vCPUs (Intel Xeon).", "rev-vdW-DF2 search for a saddle and its ends in our DFT code, with the learned potential PET-MAD choosing the steps (101 atoms): 1,971 s on 16 vCPUs (Intel Xeon).", "rev-vdW-DF2 relaxation of a slab in our DFT code (96 atoms): 72 s on 16 vCPUs (AMD EPYC).", "rev-vdW-DF2 single point on a slab in our DFT code, with a search for lower electronic states, 3 runs (96 to 101 atoms): 51 to 1,028 s each on 16 vCPUs (Intel Xeon).", "r²SCAN+rVV10 single point on a slab in our DFT code, with a search for lower electronic states, 2 runs (96 to 101 atoms): 347 to 514 s each on 16 vCPUs (AMD EPYC, Intel Xeon).", "optB88-vdW single point on a slab in our DFT code, with a search for lower electronic states, 2 runs (96 to 101 atoms): 78 to 89 s each on 16 vCPUs (AMD EPYC).", "RPBE single point on a slab in our DFT code, with a search for lower electronic states, 2 runs (96 to 101 atoms): 153 to 155 s each on 16 vCPUs (Intel Xeon).", "searches for saddles and their ends with a learned potential, and not DFT (101 atoms): 21 s on one shared H100.", "rev-vdW-DF2 force constants of an adsorbate by finite differences in our DFT code (101 atoms): 695 s on 16 vCPUs (AMD EPYC)."]}